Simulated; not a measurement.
{"formula": "CeMg4N4", "space_group": "C2/m", "property": "relaxed structure and formation energy", "method": {"name": "r²SCAN", "program": "dft", "known_error": "On compounds other than oxides and halides in our tests, it missed measured formation enthalpies by 0.06 eV per atom and volumes by 1.6% on average. Its competing phases and elements may have used any of our builds. Put on one zero, their energies agreed within 0.13 meV per atom in nine of ten, but about one magnetic run in fifty ended in another state."}, "notes": ["A learned potential took the relaxation's first steps, and DFT finished it. No distortion of lower symmetry was looked for, except any that an order of spins or orbitals brings, so the crystal may be unstable against one.", "The hull is built from a list of measured and predicted phases of these elements, in the same method. Most of those were relaxed by a learned potential and then loosely by DFT, which in a few left the potential's cell as it was.", "A label such as Mg1 counts that element's sites, in the structure's order.", "The formation energy is relative to fcc Ce, hcp Mg and N₂ molecules.", "Our list of phases has no other structure of this formula, so none was compared.", "The gap in r²SCAN is typically 20 to 30% too narrow, by our tests."], "structure": {"cell": {"a": 10.801, "b": 3.323, "c": 8.027, "beta": 122.9}, "sites": [["Ce", "2a", 0, 0, 0], ["Mg", "4i", 0.1985, 0, 0.8121], ["Mg", "4i", 0.3669, 0, 0.618], ["N", "4i", 0.2262, 0, 0.3102], ["N", "4i", 0.4133, 0, 0.1246]], "relaxed_in": "r²SCAN", "before_relaxation": {"source": "a calculated one from the Alexandria database", "space_group": "C2/m", "cell": {"a": 10.846, "b": 3.348, "c": 8.059, "beta": 122.72}, "sites": [["Ce", "2a", 0, 0, 0], ["Mg", "4i", 0.1987, 0, 0.8121], ["Mg", "4i", 0.3679, 0, 0.6176], ["N", "4i", 0.2259, 0, 0.3093], ["N", "4i", 0.4135, 0, 0.1238]]}}, "values": {"formation_energy_eV_per_atom": -1.011, "energy_above_hull_meV_per_atom": 88, "cohesive_energy_eV_per_atom": 4.34, "band_gap_eV": 1.59, "gap_is_direct": false, "least_direct_gap_eV": 1.85, "density_g_per_cm3": 4.03, "volume_Å3_per_atom": 13.44, "magnetic_order": "none", "dimensions_of_bonding": 3, "is_polar": false, "nearest_neighbours_Å": {"Mg–N": 2.08, "Ce–N": 2.36}, "neighbours": {"Ce": "6 N (2 at 2.36 and 4 at 2.38 Å) [CeN₆ octahedron]", "Mg1": "5 N (2 at 2.27, 2 at 2.29 and 1 at 2.31 Å) [MgN₅ square pyramid]", "Mg2": "4 N (1 at 2.08, 1 at 2.14 and 2 at 2.18 Å) [MgN₄, with angles of 100 and 149°]", "N1": "5 Mg (1 at 2.08, 2 at 2.18 and 2 at 2.29 Å) and 1 Ce at 2.36 Å", "N2": "4 Mg (1 at 2.14, 2 at 2.27 and 1 at 2.31 Å) and 2 Ce at 2.38 Å"}, "shortest_distances_of_other_pairs_Å": {"Mg–Mg": 2.74, "Ce–Mg": 3.07, "Ce–Ce": 3.32}, "lowest_mixture_of_other_formulas": [{"formula": "Mg3N2", "space_group": "Ia-3", "share_of_atoms": 0.556, "formation_energy_eV_per_atom": -0.922, "structure_is_from": "the Materials Project"}, {"formula": "CeMgN2", "space_group": "Pnma", "share_of_atoms": 0.444, "formation_energy_eV_per_atom": -1.321, "structure_is_by_analogy": true}], "energy_above_that_mixture_meV_per_atom": 88}, "notes_on_the_results": {"notes": ["Through its 6 N, Ce shares edges with 2 Ce and 10 Mg, and corners with 6 Mg. Through its 5 N, Mg1 shares edges with 3 Ce and 5 Mg, and corners with 2 Ce and 7 Mg (Mg–N–Mg 103 to 172°). Through its 4 N, Mg2 shares edges with 2 Ce and 3 Mg, and corners with 1 Ce and 9 Mg (Mg–N–Mg 100 to 172°).", "No moments survive from a start with parallel spins.", "The band gap is indirect, from a point near k = (0.71, 0.49, −0.16) to the zone-boundary point k = (0, 0, 0.5). The least direct gap lies at a point near k = (0.58, 0.2, −0.62). Here k is in the reciprocal axes of the conventional cell."]}, "run_times": {"relaxation_and_ground_state": ["The learned potential PET-MAD, first guess at the structure, which DFT may not use (9 atoms): 13 s on 4 vCPUs (AMD EPYC).", "r²SCAN single point, 2 runs (9 atoms): 11 s (81 k-points, spin-polarised) and 27 s (300 k-points) on 4 vCPUs (Intel Xeon).", "r²SCAN relaxation (9 atoms, 81 k-points, 6 steps): 9 s on 4 vCPUs (Intel Xeon).", "r²SCAN single point with band energies, 3 runs (9 atoms, 81 k-points): from 7 s (bands at 30 k-points) to 18 s (bands at 141 k-points) on 4 vCPUs (Intel Xeon), summing to 42 s.", "Together these used 6.8 vCPU-minutes."]}}